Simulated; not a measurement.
{"material": "amorphous SiO₂/largely crystalline HfO₂ with an oxide layer of 75% Bi and 25% La", "family": "dipole layers between amorphous silica and largely crystalline hafnia", "design": {"dopant": "La", "codopant": "Bi", "share": 75}, "added_cations_1e14_per_cm2": {"Bi": 5.44, "La": 1.81}, "method": "Learned potentials made this structure. NEP89 quenched the two films, and PET-MAD relaxed them, and then, with every mass set to 25 u, melted the middle of the stack at 5000 K, held it at 3200 K for 4.5 ps, cooled it to 1400 K in 9 ps and then to 100 K, and relaxed it. r²SCAN at 500 eV (PAW, Γ point, dipole correction) then relaxed it for up to 12 steps, towards 0.12 eV/Å. Atoms tagged 0 stayed where the potentials put them, and those tagged 2 moved as one body. The undoped stacks' and crystalline oxides' values were calculated beforehand in the DFT code, with the same PAW files. A threshold shift is the vacuum step of a blank, which is the same stack with a layer of HfO₂, less this stack's.", "check_against_measurements": "This method missed its check: for six elements, differences between mean shifts were 0.32 V off, where 0.25 was allowed and predicting no change gives 0.44. That supports a large change's direction, and not its size. The other quantities are unchecked. No measured shift was compared for Bi.", "limits": "There is no silicon channel, gate metal or fixed charge, and the layer was put at the interface by hand. The potentials have no explicit long-range electrostatics. PET-MAD's energies favour large dipoles more than r²SCAN's do, so it probably exaggerates differences between layers. The slab's free faces can set its gap. The melt's height is fixed by an assumed volume for each oxide, which the added thickness mostly repeats.", "note": "This is one small glass. Its step scatters from glass to glass by 0.6 to 1.2 V, depending on the layer, so only the mean of many is a prediction. A state's shares are as the DFT code divides it among the atoms, and another division would give other shares.", "zero_of_the_shifts": "The blank only adds HfO₂ to HfO₂, which should shift nothing, yet its vacuum step lies 0.26 ± 0.05 V from that of the stack with no layer, for an unknown cause. So the zero of these shifts is unsure by about that much, and those from the blank were mostly more negative than the measured ones.", "threshold_shift_of_all_cells_V": {"mean": -0.705, "standard_error": 0.06, "cells": 126, "mean_from_the_stack_with_no_layer": -0.448}, "r2SCAN": {"vacuum_step_hafnia_less_silica_eV": -0.693, "slab_gap_eV": 3.029, "highest_filled_state_shares": {"Si": 0.0, "O": 0.95, "Hf": 0.05, "Bi": 0.0, "La": 0.0}, "lowest_empty_state_shares": {"Si": 0.01, "O": 0.42, "Hf": 0.02, "Bi": 0.52, "La": 0.02}, "threshold_shift_V": -0.834, "largest_force_left_eV_per_angstrom": 0.28, "dopants": {"Bi": {"effective_coordination_number": 3.92, "oxygen_bond_angstrom": 2.21, "share_of_its_oxygens_on_Si": 0.59, "share_of_its_oxygens_on_Hf": 0.35}, "La": {"effective_coordination_number": 5.16, "oxygen_bond_angstrom": 2.398, "share_of_its_oxygens_on_Si": 0.1, "share_of_its_oxygens_on_Hf": 0.9}}, "Si_O_Si_bridges": 41, "oxygens_on_one_Si": 14, "O_O_bonds": 0}, "structure_from_the_learned_potentials": {"cell_angstrom": [10.5, 10.5, 30.0], "elements": "Si Si O O Si O Si O Si Si O O O O O O Si O O Si O O Si O O O O O Si O O O O Si O O Si Si O O Si O Si Si O O Si Si O O O O O O Si O O O O O O O Si O O Si O Si Si O O Si O O O Hf Hf O Hf Hf O Hf Hf O O O O O O Hf O O O O O O O O O Hf Hf O O O Hf Hf O O O Hf O O O O Hf O Hf O O Hf Hf O Hf Hf Hf Hf O O O O O Hf O Hf O O O O O Hf O O O Hf Bi Bi O O Bi La La O O O Bi O O O Bi Bi O O O O", "tags": "10101111000111100010000110110000000110011110001110101001110001100001000111221222111212212211122122212112111212222121112212112121112222112121112211111111111111111111", "positions_angstrom": [[0.646, 1.717, 12.443], [3.743, 7.962, 6.378], [8.787, 4.471, 13.235], [6.683, 7.696, 8.273], [10.116, 4.105, 14.096], [1.27, 7.783, 9.742], [4.789, 0.191, 14.631], [2.719, 5.641, 9.473], [7.82, 4.75, 7.431], [2.595, 2.684, 7.708], [5.491, 1.182, 6.545], [10.002, 6.872, 15.625], [7.319, 0.451, 19.754], [5.969, 10.036, 13.683], [6.062, 10.058, 10.848], [7.615, 5.301, 8.95], [2.109, 6.927, 8.688], [10.08, 1.79, 8.544], [6.22, 6.643, 10.744], [6.416, 6.373, 9.158], [4.412, 10.348, 8.507], [3.906, 3.559, 8.027], [4.159, 0.345, 6.97], [9.777, 4.059, 15.695], [5.343, 1.634, 15.245], [9.396, 4.462, 7.268], [8.218, 10.03, 12.505], [4.176, 1.252, 10.869], [6.806, 7.455, 6.662], [1.114, 6.364, 7.556], [6.284, 1.548, 9.041], [2.072, 2.208, 9.144], [2.573, 7.153, 5.526], [4.028, 4.717, 9.148], [5.128, 5.672, 8.495], [0.087, 1.964, 10.952], [0.035, 8.81, 9.542], [6.64, 1.864, 7.476], [7.368, 5.939, 6.406], [4.514, 3.127, 12.966], [9.725, 9.505, 12.424], [10.449, 2.545, 13.638], [6.704, 0.052, 12.289], [9.496, 8.738, 6.734], [3.752, 9.564, 6.078], [1.523, 3.654, 7.034], [8.984, 7.904, 14.861], [0.716, 1.407, 9.57], [4.532, 4.035, 10.494], [0.493, 5.216, 5.338], [3.749, 3.114, 16.972], [6.892, 3.44, 7.199], [0.918, 5.028, 13.801], [9.544, 8.254, 8.295], [1.056, 6.641, 5.964], [5.978, 4.032, 15.944], [6.255, 5.11, 12.955], [0.768, 10.272, 9.473], [3.296, 7.754, 7.943], [2.926, 1.389, 6.817], [8.011, 1.134, 7.078], [0.363, 0.13, 12.692], [3.74, 1.807, 12.341], [10.473, 7.84, 5.781], [5.292, 7.533, 6.046], [9.605, 1.288, 7.05], [10.063, 10.273, 6.668], [5.223, 0.55, 9.807], [0.107, 3.94, 6.33], [7.954, 8.522, 6.191], [10.096, 2.412, 5.942], [5.233, 2.689, 16.544], [8.999, 8.856, 19.41], [5.6, 9.246, 21.045], [1.956, 4.008, 22.845], [8.675, 0.507, 24.226], [9.812, 5.494, 17.187], [4.674, 7.513, 22.651], [3.429, 0.509, 24.236], [6.09, 2.259, 23.126], [0.349, 9.19, 21.101], [10.14, 7.392, 20.484], [5.045, 0.575, 20.321], [9.926, 4.012, 22.64], [0.916, 2.544, 21.033], [9.925, 0.51, 22.644], [4.725, 2.263, 24.602], [0.328, 6.624, 18.65], [4.674, 0.513, 22.648], [0.842, 5.759, 23.126], [8.733, 5.883, 20.577], [8.953, 4.158, 18.62], [6.288, 4.07, 19.084], [9.924, 7.511, 22.641], [1.955, 7.511, 22.846], [8.897, 2.31, 20.484], [9.973, 2.262, 24.6], [7.533, 9.26, 24.65], [7.532, 5.755, 24.655], [3.304, 9.723, 17.807], [6.09, 9.259, 23.128], [6.144, 7.407, 19.027], [3.952, 6.526, 17.056], [2.282, 2.26, 24.662], [7.298, 5.753, 19.229], [1.882, 1.699, 19.489], [5.929, 5.786, 21.032], [2.283, 9.26, 24.661], [5.152, 10.107, 18.48], [3.427, 7.51, 24.238], [7.204, 0.509, 22.835], [4.675, 4.017, 22.651], [1.954, 0.51, 22.848], [0.745, 5.698, 21.032], [0.842, 2.259, 23.13], [8.711, 1.027, 17.555], [7.746, 2.265, 18.738], [3.762, 5.6, 14.477], [9.974, 9.256, 24.601], [8.678, 7.506, 24.227], [10.078, 4.015, 20.466], [7.531, 2.257, 24.649], [9.292, 0.179, 20.598], [4.771, 7.45, 20.476], [0.841, 9.259, 23.129], [2.473, 6.534, 18.335], [7.205, 4.01, 22.836], [3.083, 0.089, 19.748], [2.0, 0.809, 17.428], [5.936, 2.293, 21.047], [7.201, 7.507, 22.842], [3.427, 4.009, 24.237], [9.973, 5.757, 24.598], [8.678, 4.007, 24.225], [8.077, 6.416, 17.483], [0.183, 0.556, 19.325], [4.724, 5.76, 24.612], [1.52, 5.381, 16.678], [2.281, 5.76, 24.657], [4.807, 4.006, 20.487], [3.601, 5.6, 19.813], [1.128, 3.368, 18.478], [4.726, 9.262, 24.607], [6.087, 5.757, 23.134], [5.414, 6.109, 15.679], [1.738, 3.03, 16.484], [3.291, 8.114, 19.294], [6.727, 1.653, 12.209], [7.911, 6.267, 12.213], [10.435, 9.892, 17.339], [7.156, 9.325, 17.916], [9.763, 8.768, 10.969], [3.72, 0.642, 13.489], [1.862, 8.4, 17.224], [6.793, 3.109, 13.738], [2.173, 2.202, 12.317], [6.052, 1.941, 17.685], [4.243, 9.803, 15.851], [4.252, 5.195, 12.212], [1.819, 6.596, 14.944], [3.686, 2.494, 19.941], [9.959, 8.413, 13.602], [7.703, 7.205, 14.143], [8.638, 9.082, 15.904]]}, "structure_after_r2SCAN": {"cell_angstrom": [10.5, 10.5, 30.0], "elements": "Si Si O O Si O Si O Si Si O O O O O O Si O O Si O O Si O O O O O Si O O O O Si O O Si Si O O Si O Si Si O O Si Si O O O O O O Si O O O O O O O Si O O Si O Si Si O O Si O O O Hf Hf O Hf Hf O Hf Hf O O O O O O Hf O O O O O O O O O Hf Hf O O O Hf Hf O O O Hf O O O O Hf O Hf O O Hf Hf O Hf Hf Hf Hf O O O O O Hf O Hf O O O O O Hf O O O Hf Bi Bi O O Bi La La O O O Bi O O O Bi Bi O O O O", "tags": "10101111000111100010000110110000000110011110001110101001110001100001000111221222111212212211122122212112111212222121112212112121112222112121112211111111111111111111", "positions_angstrom": [[0.681, 1.514, 12.396], [3.743, 7.962, 6.378], [8.862, 4.195, 13.179], [6.683, 7.696, 8.273], [10.246, 3.879, 14.006], [1.273, 7.774, 9.744], [4.735, -0.01, 14.501], [2.716, 5.637, 9.46], [7.82, 4.75, 7.431], [2.595, 2.684, 7.708], [5.491, 1.182, 6.545], [9.996, 6.477, 15.298], [7.502, 0.065, 19.262], [6.024, 10.079, 13.569], [6.175, 10.052, 10.789], [7.615, 5.301, 8.95], [2.109, 6.927, 8.688], [10.08, 1.79, 8.544], [6.271, 6.647, 10.745], [6.416, 6.373, 9.158], [4.412, 10.348, 8.507], [3.906, 3.559, 8.027], [4.159, 0.345, 6.97], [9.873, 3.739, 15.588], [5.119, 1.369, 15.324], [9.396, 4.462, 7.268], [8.309, 10.032, 12.533], [4.213, 1.168, 10.837], [6.806, 7.455, 6.662], [1.114, 6.364, 7.556], [6.284, 1.548, 9.041], [2.072, 2.208, 9.144], [2.573, 7.153, 5.526], [4.028, 4.717, 9.148], [5.128, 5.672, 8.495], [0.041, 1.772, 10.946], [0.052, 8.802, 9.503], [6.64, 1.864, 7.476], [7.368, 5.939, 6.406], [4.487, 2.932, 12.982], [9.754, 9.382, 12.368], [10.492, 2.257, 13.642], [6.815, 0.076, 12.22], [9.496, 8.738, 6.734], [3.752, 9.564, 6.078], [1.523, 3.654, 7.034], [9.026, 7.618, 14.676], [0.728, 1.365, 9.541], [4.521, 4.01, 10.48], [0.493, 5.216, 5.338], [3.83, 3.197, 16.988], [6.892, 3.44, 7.199], [1.059, 4.75, 13.736], [9.544, 8.254, 8.295], [1.056, 6.641, 5.964], [6.118, 3.666, 16.035], [6.339, 4.814, 12.838], [0.816, 10.24, 9.382], [3.296, 7.754, 7.943], [2.926, 1.389, 6.817], [8.011, 1.134, 7.078], [0.474, -0.082, 12.693], [3.723, 1.665, 12.298], [10.473, 7.84, 5.781], [5.292, 7.533, 6.046], [9.605, 1.288, 7.05], [10.063, 10.273, 6.668], [5.267, 0.511, 9.787], [0.107, 3.94, 6.33], [7.954, 8.522, 6.191], [10.096, 2.412, 5.942], [5.197, 2.411, 16.594], [8.726, 8.334, 19.679], [5.693, 8.868, 20.567], [2.136, 3.609, 22.443], [8.855, 0.108, 23.825], [9.854, 5.256, 16.95], [4.854, 7.114, 22.249], [3.609, 0.11, 23.834], [6.27, 1.86, 22.724], [0.563, 8.865, 20.664], [10.219, 7.088, 20.188], [5.17, 0.201, 19.679], [10.106, 3.612, 22.239], [0.976, 2.006, 20.648], [10.105, 0.111, 22.242], [4.905, 1.864, 24.201], [0.359, 6.412, 18.354], [4.854, 0.114, 22.247], [1.022, 5.36, 22.724], [8.92, 5.422, 20.381], [9.013, 3.903, 18.341], [6.433, 3.749, 18.758], [10.103, 7.112, 22.24], [2.135, 7.112, 22.444], [9.008, 1.934, 20.083], [10.153, 1.863, 24.199], [7.713, 8.861, 24.248], [7.712, 5.356, 24.254], [3.246, 9.172, 17.358], [6.269, 8.86, 22.726], [6.026, 6.835, 18.556], [3.617, 6.731, 16.811], [2.462, 1.861, 24.26], [7.446, 5.394, 19.062], [1.965, 1.249, 19.079], [6.021, 5.432, 20.663], [2.463, 8.861, 24.259], [5.216, 9.432, 17.986], [3.607, 7.111, 23.836], [7.384, 0.11, 22.433], [4.855, 3.618, 22.249], [2.134, 0.111, 22.446], [0.984, 5.3, 20.572], [1.022, 1.86, 22.728], [8.615, 1.113, 16.947], [7.747, 1.992, 18.479], [3.903, 5.341, 14.594], [10.154, 8.857, 24.199], [8.858, 7.107, 23.826], [10.248, 3.622, 20.079], [7.711, 1.858, 24.248], [9.451, -0.21, 20.213], [4.799, 7.115, 20.095], [1.021, 8.86, 22.728], [2.398, 5.969, 18.338], [7.385, 3.61, 22.434], [3.201, -0.326, 19.23], [2.234, 0.664, 17.009], [6.128, 1.883, 20.586], [7.381, 7.108, 22.441], [3.607, 3.61, 23.835], [10.153, 5.358, 24.196], [8.858, 3.608, 23.824], [8.185, 6.252, 17.346], [0.157, 0.118, 18.689], [4.904, 5.361, 24.211], [1.568, 5.153, 16.524], [2.461, 5.361, 24.255], [4.931, 3.532, 20.151], [3.733, 5.106, 19.481], [1.208, 3.084, 18.241], [4.906, 8.863, 24.205], [6.267, 5.358, 22.732], [5.368, 5.836, 15.942], [1.935, 2.95, 16.214], [3.079, 7.656, 19.094], [6.898, 1.677, 12.116], [7.93, 6.028, 12.082], [10.462, 10.423, 16.343], [7.341, 8.729, 17.756], [9.721, 8.762, 10.879], [3.656, 0.449, 13.373], [1.541, 8.423, 16.53], [7.012, 2.974, 13.776], [2.166, 2.067, 12.197], [5.742, 1.534, 17.849], [4.169, 9.354, 15.46], [4.237, 4.957, 12.337], [1.932, 6.597, 14.968], [3.704, 2.054, 19.755], [9.976, 8.199, 13.443], [7.682, 7.019, 13.975], [8.767, 8.788, 15.748]]}, "run_times": ["melt and quench of 2 cells with the learned potential PET-MAD, 64 runs (164 atoms): 2,636 to 8,797 s each on 4 vCPUs (AMD EPYC, Intel Xeon).", "r²SCAN relaxation, 127 runs (164 atoms): 116 to 1,249 s each on 16 vCPUs (AMD EPYC, Intel Xeon).", "HSE06 single point, 4 runs (164 atoms): 659 to 1,110 s each on 16 vCPUs (Intel Xeon)."]}